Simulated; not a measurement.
{"formula": "CsEuBr3", "space_group": "Pnma", "property": "lattice thermal conductivity", "of": {"temperature_K": 300}, "method": {"name": "the phonons' Boltzmann equation with three-phonon, four-phonon and isotope scattering but none by spins, and wave-like tunnelling between branches, on forces from r²SCAN+rVV10", "program": "The DFT code, phono3py 4.13 and FourPhonon 1.3, with our own scripts for the force constants", "known_error": "In our tests near 300 K, some in PBEsol, crystals that were too anharmonic for this method or had imaginary modes came out at 0.3 to 4 times the measured value."}, "notes": ["The forces are those of the ferromagnetic state that was calculated, at 0 K. Heat that the spins carry is left out, and so is their scattering of phonons. That scattering would lower the lattice's part, above all where the spins are disordered. In our test at 300 K, MnF₂, MnO and MnTe, and NiO and Fe₂O₃ with a U, came out at 0.7 to 1.4 times their measured conductivities, but Cr₂O₃ at 3.4 times.", "An element's sites are numbered in the order in which the structure lists them.", "Wavevectors q are in the reciprocal axes of the conventional cell.", "The remaining notes are on the crystal's structure and ground state.", "r²SCAN can make the volume of a compound of divalent Eu 5% too small.", "r²SCAN puts europium's filled 4f states too high, so the real gap may be much wider than r²SCAN's.", "r²SCAN+rVV10 can choose the wrong magnetic order, or give one to a crystal that really has none."], "caution": "Some of these results are doubtful; see the notes after them.", "structure": {"cell": {"a": 8.345, "b": 11.693, "c": 8.01}, "sites": [["Cs", "4c", 0.0612, 0.25, 0.4818], ["Eu", "4a", 0, 0, 0], ["Br", "4c", 0.4924, 0.25, 0.5681], ["Br", "8d", 0.1998, 0.5352, 0.6959]], "relaxed_in": "r²SCAN+rVV10", "starting_structure": "a measured one from the Crystallography Open Database"}, "values": {"conductivity_W_per_m_K": null}, "ground_state": {"method": "r²SCAN+rVV10", "program": "dft", "energy_above_hull_meV_per_atom": 19, "magnetic_order": "ferromagnetic", "kind_of_order_is_decided_in_this_method": false}, "notes_on_the_results": {"notes": ["The conductivity isn't settled, since at 300 K the calculated widths of its phonons are on average 15.0% of their frequencies, counting none as over 100%, and we trust this perturbation theory only up to 8%. Without four-phonon scattering, whose calculated rates are unsure once they are so high, the mean width would be 9.2%. The fitted force constants give no imaginary phonon.", "The solution itself came to 0.37 W/(m K), as a mean over directions. That and the figures below may be far off, and count as no values. In our tests, crystals that were too anharmonic mostly came out at 0.4 to 0.9 times their measured conductivities, but CuI at 4 times. The force constants were fitted to the forces in 70 randomly displaced supercells, with Born charges found by perturbation theory with PBEsol+U, on the crystal as relaxed in that, with a U of 8.8 eV on Eu.", "By direction, the solution came to 0.38 W/(m K) along a, 0.38 along b and 0.34 along c.", "The heat capacity is 1.04 MJ/(m³ K). In displacements as large as classical thermal motion's, the cubic forces are 30% of the harmonic ones. The strongest bonds set that figure, which says little of a loosely held atom. Over all the modes, most of which carry little heat, the phonons' widths are on average 15.0% of their frequencies, and would be 9.2% without four-phonon scattering. Four-phonon collisions make 23% of the scattering of those that carry the heat.", "Half of the heat is carried by phonons below 81 cm⁻¹, and nine tenths below 110, in a spectrum that reaches 175 and whose widest gap runs from 116 to 134. Half is carried by free paths of over 1.3 nm, in modes that hold 5.4% of the heat capacity. Half is carried by phonons that are faster than 1.3 km/s, and half by those that live longer than 0.77 ps. These medians follow whichever modes still carry the heat, so more scattering can raise them.", "By frequency, in steps of 20 cm⁻¹ from zero, the shares of the heat are 23, 10, 11, 6, 23, 19, 1 and 5%, with 3% above 160. By branch, counted from the lowest at each wavevector, the first 6 carry 10, 9, 7, 1, 1 and 1%, and the other 54 together 71%.", "These are the 8 modes with the largest shares of the heat on this mesh of 315 wavevectors, each with its number of equivalent wavevectors, its frequency, speed and lifetime, and their joint share: branch 1 at q = (1/7, 0, 0), ×2, 8 cm⁻¹, 1.3 km/s, 26 ps, 1.7%; branch 1 at q = (1/7, 1/5, 1/9), ×8, 10 cm⁻¹, 1.3 km/s, 8.7 ps, 1.6%; branch 3 at q = (1/7, 1/5, 0), ×4, 21 cm⁻¹, 2.3 km/s, 4.3 ps, 1.5%; branch 2 at q = (0, 1/5, 0), ×2, 8 cm⁻¹, 1.3 km/s, 22 ps, 1.4%; branch 3 at q = (1/7, 0, 0), ×2, 14 cm⁻¹, 2.3 km/s, 5.9 ps, 1.2%; branch 2 at q = (0, 1/5, 1/9), ×4, 11 cm⁻¹, 1.4 km/s, 9.8 ps, 1.2%; branch 3 at q = (0, 0, 1/9), ×2, 10 cm⁻¹, 1.9 km/s, 10 ps, 1.1%; branch 1 at q = (1/7, 0, 1/9), ×4, 7 cm⁻¹, 1.2 km/s, 11 ps, 1.1%. The modes nearest Γ also stand for the longer waves that the mesh misses, so their shares, and those of the lowest frequencies, depend on the mesh. The four-phonon rates are sampled at random, so the lifetime and share of a mode that is scattered mostly that way can be far off.", "It would be 16% higher without four-phonon scattering, the same with one isotope of each element, and the same by relaxation times, which treat every collision as resisting the flow. Tunnelling between modes gives 52% of it, or 0.19 W/(m K), which is left out of the shares of the heat above. Our own correction for the longest sound waves, which phono3py's mesh samples poorly, gives 3% of the conductivity. In grains of 100 nm, whose walls scatter every phonon, it is 0.36 W/(m K), or 97% as much. That includes 0.19 W/(m K) of tunnelling, which was calculated again with the walls' scattering added to the modes' widths. Of the heat in those grains, tunnelling aside, half is carried below 84 cm⁻¹ and nine tenths below 111, and the lowest three branches carry 24%. With tunnelling, the conductivity within such a grain is 0.38 W/(m K) along a, 0.37 along b and 0.33 along c. Tunnelling isn't calculated again for the mean values without four-phonon scattering and with one isotope of each element, but is held at 0.19 W/(m K).", "By the fitted force constants, the lowest optical mode at Γ is 26 cm⁻¹, with 49% of its kinetic energy on Br (47% on Br2), 35% on Eu and 16% on Cs; and the lowest mode of the waves that double the cell, at q = (0, 1/2, 1/2), is 11 cm⁻¹, with 56% of its kinetic energy on Br (36% on Br1 and 19% on Br2) and 37% on Cs. Under 40 cm⁻¹ the fit can be off by tens of cm⁻¹, and can hide a weak instability. A mode can be low because its atoms are heavy, so these shares needn't show which atom is held most loosely.", "At 300 K its phonons are strongly damped. Heat then also shifts their frequencies, which is left out, and can change the value by a third or more.", "A separate calculation of its harmonic spectrum, by frozen waves, found no imaginary mode at its own wavevectors.", "The remaining notes are on the crystal's structure and ground state.", "The magnetic order is undecided, since the lowest states are too close to rank with confidence.", "The gap depends on the order: in r²SCAN+rVV10 and on the same k-points, another state, with opposed spins and no net moment, has a gap that is 0.08 eV wider."]}, "run_times": {"this_property": ["Drawing of randomly displaced supercells: 1 s on 4 vCPUs (AMD EPYC).", "r²SCAN+rVV10 single point, 74 runs (spin-polarised): from 30 s (80 atoms, 2 k-points) to 3.2 min (100 atoms, 2×2×2 k-mesh) on 16 vCPUs (AMD EPYC), summing to 79 min.", "PBEsol+U single point (20 atoms, 18 k-points, spin-polarised): 28 s on 4 vCPUs (AMD EPYC).", "PBEsol+U relaxation, 2 runs (20 atoms, spin-polarised): 23 s (72 k-points, 2 steps) and 30 s (18 k-points, 6 steps) on 16 vCPUs (AMD EPYC).", "PBEsol+U single point with band energies, 2 runs (20 atoms, 72 k-points, spin-polarised): 22 s (bands at 4 k-points) and 46 s (bands at 48 k-points) on 16 vCPUs (AMD EPYC).", "PBEsol+U DFPT permittivity and Born charges with their ground state (20 atoms, 18 k-points, further k-points of its own for the field's response, spin-polarised): 82 s on 16 vCPUs (AMD EPYC).", "phono3py and FourPhonon, phonon Boltzmann transport with three-phonon scattering and randomly sampled four-phonon processes, after a fit of force constants to given forces (20 atoms, 315 three-phonon q-points): 5.1 min on 16 vCPUs (AMD EPYC).", "Together these used 23 vCPU-hours."]}}